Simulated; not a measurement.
{"formula": "PdU2S4", "space_group": "Fdd2", "property": "effective masses", "method": {"name": "r²SCAN without spin–orbit coupling or phonons, as the bare bands' conductivity masses, averaged over each edge's carriers at 300 K", "program": "The DFT code and BoltzTraP2 26.3.1", "known_error": "We have no test on magnets or on bands as narrow as its electrons', whose masses depend strongly on the functional, and whose real carriers often hop as small polarons."}, "notes": ["A carrier's mass is the harmonic mean over directions.", "The distance to the next band is the least at one k-point, among the states within 0.1 eV of the edge.", "A density-of-states mass is that of one band with both spins which would hold as many carriers.", "The moments are held in their order, which a real crystal may have lost at 300 K. Another order, even of nearly the same energy, can halve or double a heavy mass.", "In reality an actinide's 5f bands are much changed by spin–orbit coupling and by correlation, which are left out, so the figures for any edge that is made of them are only a rough guide.", "Coordinates of k are in the reciprocal axes of the conventional cell.", "The remaining notes are on the crystal's structure and ground state.", "A partly filled 5f shell has several states in r²SCAN, and a calculation can end in one that is up to 0.1 eV per atom above the lowest, with another gap and another ranking of the magnetic orders.", "The ground state's moments on uranium are the spins alone, without the orbital moments that spin–orbit coupling brings. The real moments on uranium, and their order, may be quite different, or they may vanish.", "r²SCAN puts the filled 5f levels of uranium too high and the empty ones too low, so the real gap may be much wider than r²SCAN's.", "With spin–orbit coupling a gap in r²SCAN is usually too narrow, so it needn't be nearer the real one than the gap without.", "r²SCAN can choose the wrong magnetic order, or give one to a crystal that really has none."], "caution": "Some of these results are doubtful; see the notes after them.", "structure": {"cell": {"a": 10.788, "b": 13.202, "c": 8.473}, "sites": [["Pd", "8a", 0, 0, 0], ["U", "16b", 0.0452, 0.2255, 0.8902], ["S", "16b", 0.0295, 0.1258, 0.6029], ["S", "16b", 0.0828, 0.1388, 0.1846]], "relaxed_in": "r²SCAN", "starting_structure": "a measured one from the Crystallography Open Database"}, "values": {"electron_mass_mₑ": 5.0, "electron_masses_by_direction_mₑ": {"along b": 4.0, "along a": 5.0, "along c": 6.8}, "electron_density_of_states_mass_mₑ": 4.4, "effective_density_of_conduction_states_at_300_K_per_cm3": 2.3e+20, "conduction_bottom_at": "zone-boundary point k = (0, 1, 0)", "distance_to_the_next_conduction_band_of_its_spin_eV": 0.0, "distance_to_the_conduction_bottom_of_the_other_spin_eV": 0.93, "hole_mass_mₑ": 2.8, "hole_masses_by_direction_mₑ": {"along a": 2.3, "along b": 2.7, "along c": 3.7}, "hole_density_of_states_mass_mₑ": 2.6, "effective_density_of_valence_states_at_300_K_per_cm3": 1.1e+20, "valence_top_at": "Γ", "distance_to_the_next_valence_band_of_its_spin_eV": 0.14, "distance_to_the_valence_top_of_the_other_spin_eV": 0.11}, "ground_state": {"method": "r²SCAN", "program": "dft", "energy_above_hull_meV_per_atom": 0, "magnetic_order": "ferromagnetic"}, "notes_on_the_results": {"notes": ["Spin–orbit coupling, which is left out, takes much of r²SCAN's gap, so the real masses may be far from these, and even several times lighter.", "Two bands of one spin meet at the conduction bottom.", "HSE06 puts the conduction bottom near k = (0, 0.67, 0), so the electrons' masses may differ from these.", "HSE06 puts the valence top in the other spin, so the holes' masses may differ from these.", "The gap of these bands, 0.11 eV, is well under HSE06's, 1.03, so their edges may be other states than the real ones, or have other shapes."]}, "run_times": {"this_property": ["r²SCAN single point with band energies, 6 runs (14 atoms, 288 k-points, spin-polarised): from 5.0 min (bands at 42 k-points) to 7.3 min (bands at 320 k-points) on 16 vCPUs (AMD EPYC), summing to 37 min.", "BoltzTraP2, band interpolation and Boltzmann transport (14 atoms, 12 bands, 461 irreducible k-points): 9 s on 4 vCPUs (AMD EPYC).", "Together these used 10 vCPU-hours."]}}